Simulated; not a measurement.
{"formula": "YSc2Cu4Ge4", "space_group": "Immm", "property": "relaxed structure and formation energy", "method": {"name": "r²SCAN", "program": "dft", "known_error": "On alloys and other crystals with few anions or none in our tests, it missed measured formation enthalpies by 0.05 eV per atom and volumes by 1.5% on average. Its competing phases and elements may have used any of our builds. Put on one zero, their energies agreed within 0.13 meV per atom in nine of ten, but about one magnetic run in fifty ended in another state."}, "notes": ["A learned potential took the relaxation's first steps, and DFT finished it. No distortion of lower symmetry was looked for, except any that an order of spins or orbitals brings, so the crystal may be unstable against one.", "The hull is built from a list of measured and predicted phases of these elements, in the same method. Most of those were relaxed by a learned potential and then loosely by DFT, which in a few left the potential's cell as it was.", "In our tests the cohesive energies of 22 transition metals missed by 0.4 eV per atom on average, and a compound carries its elements' errors in proportion.", "The states at the Fermi level are averaged over about 0.1 eV.", "A label such as Ge1 counts that element's sites, in the structure's order.", "The formation energy is relative to hcp Y (ferromagnetic in r²SCAN, unlike the real metal; the moments lower that metal by about 40 meV per Y atom), hcp Sc (ferromagnetic in r²SCAN, unlike the real metal; the moments lower that metal by about 40 meV per Sc atom), fcc Cu and diamond Ge.", "Our list of phases has no other structure of this formula, so none was compared."], "values": {"formation_energy_eV_per_atom": -0.646, "energy_above_hull_meV_per_atom": 0, "cohesive_energy_eV_per_atom": 4.58, "band_gap_eV": 0.0, "states_at_fermi_level_per_eV_per_atom": 0.19, "unenhanced_sommerfeld_coefficient_mJ_per_K2_per_mol_of_atoms": 0.45, "density_g_per_cm3": 6.7, "volume_Å3_per_atom": 16.29, "magnetic_order": "none", "dimensions_of_bonding": 3, "is_polar": false, "nearest_neighbours_Å": {"Cu–Ge": 2.44, "Sc–Ge": 2.86, "Y–Ge": 2.9}, "neighbours": {"Y": "6 Ge (4 at 2.90 and 2 at 2.97 Å) and 8 Cu at 3.31 Å", "Sc": "6 Ge (2 at 2.86 and 4 at 2.91 Å), 6 Cu (4 at 2.93 and 2 at 2.99 Å) and 1 Sc at 3.41 Å", "Cu": "4 Ge (1 at 2.44, 2 at 2.47 and 1 at 2.50 Å), 1 Cu at 2.55 Å, 3 Sc (2 at 2.93 and 1 at 2.99 Å) and 2 Y at 3.31 Å [2 more Cu at 3.01 Å]", "Ge1": "2 Cu at 2.44 Å, 1 Ge at 2.47 Å, 2 Y at 2.90 Å and 4 Sc at 2.91 Å", "Ge2": "6 Cu (4 at 2.47 and 2 at 2.50 Å), 2 Sc at 2.86 Å and 1 Y at 2.97 Å"}, "shortest_distances_of_other_pairs_Å": {"Y–Sc": 3.73}, "lowest_mixture_of_other_formulas": [{"formula": "Sc3Cu4Ge4", "space_group": "Immm", "share_of_atoms": 0.667, "formation_energy_eV_per_atom": -0.614, "structure_is_from": "the Materials Project"}, {"formula": "Y3Cu4Ge4", "space_group": "Immm", "share_of_atoms": 0.333, "formation_energy_eV_per_atom": -0.689, "structure_is_from": "the Materials Project"}], "energy_above_that_mixture_meV_per_atom": -7}, "structure": {"cell": {"a": 4.02, "b": 6.641, "c": 13.425}, "sites": [["Y", "2a", 0, 0, 0], ["Sc", "4j", 0.5, 0, 0.3729], ["Cu", "8l", 0, 0.3079, 0.3282], ["Ge", "4h", 0, 0.186, 0.5], ["Ge", "4i", 0, 0, 0.2216]], "relaxed_in": "r²SCAN", "before_relaxation": {"source": "a calculated one from the Open Quantum Materials Database", "space_group": "Immm", "cell": {"a": 4.042, "b": 6.672, "c": 13.498}, "sites": [["Y", "2a", 0, 0, 0], ["Sc", "4j", 0.5, 0, 0.3733], ["Cu", "8l", 0, 0.3072, 0.3283], ["Ge", "4h", 0, 0.1866, 0.5], ["Ge", "4i", 0, 0, 0.2214]]}}, "notes_on_the_results": {"notes": ["The relaxed crystal is itself among the listed phases, one from OQMD.", "No lower state came from starting with parallel spins."]}, "run_times": {"relaxation_and_ground_state": ["The learned potential PET-MAD, first guess at the structure, which DFT may not use (11 atoms): 15 s on 4 vCPUs (AMD EPYC).", "r²SCAN single point, 5 runs (11 atoms): from 9 s (192 k-points, light settings) to 22 s (480 k-points) on 4 vCPUs (AMD EPYC), summing to 76 s.", "r²SCAN relaxation (11 atoms, 240 k-points, 5 steps): 11 s on 16 vCPUs (AMD EPYC).", "r²SCAN single point with band energies (11 atoms, 240 k-points, bands at 210 k-points): 13 s on 16 vCPUs (AMD EPYC).", "Together these used 12 vCPU-minutes."]}}